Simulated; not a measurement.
{"fragment": "CH3CHOH", "formula": "C2H5O", "covered_by": "(MeCp)*, 3 in the cell, or 1.9 a nm²", "abbreviations": {"MeCp": "methylcyclopentadienyl, C6H7"}, "face": "Ir(111)", "about": "Part of a network of reactions for the thermal atomic layer deposition of Ir on itself. The slab was cut from the crystal at rev-vdW-DF2's lattice (a = 3.859 Å), and is 11.1 Å thick, with its lowest 67% of atoms held. In rev-vdW-DF2's tests of this slab with Cl, CO and an adatom, a finer k-mesh than the energies' moved an energy of adsorption by up to 0.02 eV (1.0%), a wider cell (where the site was the same) by 0.05 eV (2.3%), and more held layers by 0.06 eV (2.9%), where the percentages are of those energies' mean size.", "method": "Plane-wave PAW DFT in our DFT code. rev-vdW-DF2 made the structures and vibrations, from starts that learned potentials proposed, and r²SCAN+rVV10, optB88-vdW and RPBE are single points on those structures. optB88-vdW is close kin to rev-vdW-DF2, so their agreement shows little. RPBE has no dispersion, so it binds large fragments too weakly, to the slab and to each other. A star marks what is adsorbed. Energies are electronic, with no zero-point energy unless they say so. PET-MAD ran with D3 dispersion. The slab is Ir150, with its lowest 100 atoms held, in a cell of 1.61 nm² by 27.5 Å, with a dipole correction. Its k-mesh is 2×2 shifted for structures and 3×3 shifted for energies, which are extrapolated from a Gaussian smearing of 0.2 eV. Each energy had a search for lower electronic states. rev-vdW-DF2's also tested for a magnet, and the other methods have spin only where it found one. In a bond or a structure the slab's atoms are marked (s) and the layer's (l), and z is from the slab's highest atom under the layer alone. Atoms count as bonded within 1.22 times the sum of their covalent radii plus 0.1 Å, and hollows of different stacking aren't told apart. Wavenumbers are with the slab held still, so by the reduced mass the stretch of a bond to one of its atoms is too low, by up to about half where that atom is much the lighter. The layer is held still too, so the stretch of a heavy atom's bond to one of its light atoms can be several times too low. The layer's copies are spectators, and whatever the equation names is added to them. Every structure has that same count, which stay whole on the slab but are arranged anew, and its energy is taken against the layer alone, as its own search arranged it, which needn't be the lowest way. What is added can squeeze the spectators into the rest of a small cell, which can cost more than on a wide face at this coverage. Only a metal atom that is added, bare or in a complex, may bond to spectators, and not if one of its ligands is their like. Any other bond to one counts as another species, and so as another step. Whether such a layer would form, or last at a process's temperature, isn't tested here.", "the_layer_alone_in_rev-vdW-DF2": {"copies_by_their_bonds": {"C to 1 Ir (×5)": 3}}, "known_errors": ["Against 9 binding energies of H, O and small molecules on Ru, Rh and Ir, derived from measurements, the mean absolute error was 0.33 eV (29% of the mean size) in rev-vdW-DF2, 0.49 (43%) in r²SCAN+rVV10, 0.33 (29%) in optB88-vdW and 0.29 (25%) in RPBE. In rev-vdW-DF2, all of them were too strong. RPBE's error is mostly that of NH₃ and two alkanes, which it binds too weakly or not at all. In rev-vdW-DF2, 7 differences between them of over 0.2 eV (0.61 on average) were 25% off, and 100% had the right sign. So rev-vdW-DF2 missed our pass mark (0.2 eV and 25%, with differences under 50% off and 85% right in sign). Trends between faces are barely tested. No measured case had a halogen, a precursor or a large ligand, or was on Mo or a compound.", "That check is of clean faces. Among spectators only two values were checked, water's binding among O on Ru and CO's barrier to burning among O on Rh (with 0.44 of a layer, against the measured 0.5), and the mean absolute error was 0.18 eV (20% of the mean size) in rev-vdW-DF2, 0.33 (37%) in r²SCAN+rVV10, 0.18 (21%) in optB88-vdW and 0.27 (30%) in RPBE. These are too few for a pass.", "A lower arrangement may exist. A fragment that is no step's reactant has seldom had such a start.", "Of 161 random states and tops on covered faces, a search twice as long from another seed found one lower by over 0.1 eV for 29 (18%), by 1.12 eV at most, and only a higher one for 25. It found one for 1 of the 2 that had none.", "In 14 random cases with no spin in the narrower cells, VASP's r²SCAN+rVV10 gave the saddles' heights over their two ends within 0.008 eV of this program's on average (1.0% of their mean size), and 0.04 eV at worst."], "search": "The learned potential PET-MAD relaxed 73 starts, and then 32 changes to the lowest. Some were set aside, as it bonded to a spectator (8 starts); it broke up (4 starts); a spectator broke up (3 starts). Another learned potential relaxed the lowest again. DFT relaxed 4 of the proposed structures.", "reaction": "2 CH4(g) + H2O(g) → CH3CHOH* + 2.5 H2(g)", "its_energy_eV": {"covered": {"rev-vdW-DF2": 1.3, "r²SCAN+rVV10": 1.31, "optB88-vdW": 1.2, "RPBE": 2.63, "range": "1.43 eV, 89% of their mean size (0.11 eV without RPBE)", "signs": "agree"}, "clean": {"rev-vdW-DF2": 1.14, "r²SCAN+rVV10": 1.11, "optB88-vdW": 1.12, "RPBE": 2.34}}, "rise_from_the_clean_face_eV": {"rev-vdW-DF2": 0.16, "r²SCAN+rVV10": 0.2, "optB88-vdW": 0.09, "RPBE": 0.3, "range": "0.21 eV, 112% of their mean size (0.11 eV without RPBE)", "signs": "agree"}, "in_rev-vdW-DF2": {"bonded": "C to 1 Ir", "bonded_on_the_clean_face": "C to 1 Ir; O to 1 Ir", "bonds_to_the_slab_Å": {"C5–Ir(s)": [2.1]}, "own_bonds_Å": {"C1–H2": 1.1, "C1–H3": 1.1, "C1–H4": 1.1, "C1–C5": 1.51, "C5–H6": 1.1, "C5–O7": 1.48, "O7–H8": 0.99}, "bader_charge_e": -0.14, "bader_charges_e": {"C1": 0.02, "H2": -0.01, "H3": 0.02, "H4": -0.0, "C5": 0.28, "H6": 0.02, "O7": -0.99, "H8": 0.54}, "work_function_eV": {"the_layer_alone": 4.01, "with_it": 3.83}, "wavenumbers_cm-1": "77 94 132 244 256 291 422 516 599 736 927 990 1026 1113 1215 1318 1336 1413 1420 2899 2946 2967 3004 3400", "to_the_nearest_spectators_Å": ["H8–H(l) 2.37", "O7–H(l) 2.96", "H4–H(l) 3.03"], "structure_Å": "C1 0.00 0.00 2.95; H2 0.39 0.12 3.98; H3 -1.08 0.23 2.94; H4 0.12 -1.05 2.64; C5 0.72 0.93 1.99; H6 0.62 1.98 2.31; O7 2.18 0.69 2.08; H8 2.29 -0.29 2.04; Ir(s) 0.15 0.85 -0.03; H(l) 3.51 -2.16 2.84; H(l) 4.79 2.06 2.39; H(l) -1.13 -3.80 2.40"}, "notes": ["Some of the clean face's values are from a cell of another width."], "run_times": ["a search for a fragment's layers with the learned potential PET-MAD (241 atoms): 2,875 s on 16 vCPUs (AMD EPYC).", "anneals by molecular dynamics, and relaxations with a learned potential, and not DFT (189 atoms): 151 s on one shared H100.", "relaxations with a learned potential, and not DFT, 2 runs (189 to 197 atoms): 2 s each on one shared H100.", "rev-vdW-DF2 relaxation of a slab in our DFT code, 8 runs (189 to 197 atoms): 233 to 1,396 s each on 16 vCPUs (AMD EPYC, Intel Xeon).", "a run of our DFT code that needed more memory, 4 runs (189 to 197 atoms): 253 to 425 s each on 16 vCPUs (AMD EPYC).", "rev-vdW-DF2 single point on a slab in our DFT code, with a search for lower electronic states, 4 runs (189 to 197 atoms): 839 to 2,626 s each on 32 vCPUs (AMD EPYC, Intel Xeon).", "a search for a fragment's poses with the learned potential PET-MAD (158 atoms): 856 s on 16 vCPUs (AMD EPYC).", "a search for a fragment's poses among spectators with the learned potential PET-MAD (197 atoms): 1,106 s on 16 vCPUs (AMD EPYC).", "r²SCAN+rVV10 single point on a slab in our DFT code, with a search for lower electronic states, 2 runs (189 to 197 atoms): 792 to 1,940 s each on 16 vCPUs (AMD EPYC, Intel Xeon).", "optB88-vdW single point on a slab in our DFT code, with a search for lower electronic states, 2 runs (189 to 197 atoms): 238 to 263 s each on 16 vCPUs (AMD EPYC).", "RPBE single point on a slab in our DFT code, with a search for lower electronic states, 2 runs (189 to 197 atoms): 210 to 256 s each on 16 vCPUs (AMD EPYC).", "rev-vdW-DF2 single point on a slab in our DFT code, with a search for lower electronic states (189 atoms): 169 s on 16 vCPUs (AMD EPYC).", "rev-vdW-DF2 force constants of an adsorbate by finite differences in our DFT code, 2 runs (197 atoms): 1,434 to 1,651 s each on 16 vCPUs (AMD EPYC)."]}